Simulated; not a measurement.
{"formula": "LaPd2SbP", "space_group": "P4/nmm", "property": "surface energy and work function", "of": {"face": "(0 0 1)", "terminations": ["half a plane of La, with Pd at 1.35 Å beneath it as cut", "half a plane of La, with Sb at 1.32 Å beneath it as cut"]}, "method": {"name": "r²SCAN on a slab", "program": "dft", "known_error": "In our r²SCAN tests, work functions were 0.2 eV too low on average and up to 0.7 (37 faces of 16 crystals), and five elements' mean surface energies within 21% of measurement; compounds' are untested."}, "notes": ["The surface stress is rough: in our test on one face of a metal, it went from 0.8 to 1.9 N/m with the mesh and the thickness.", "The cut leaves half of one plane on each side, and a face that ends in a whole plane can have very different values.", "The cut breaks 22.1 La–Pd (3.25 to 3.55 Å), 9.8 La–P (3.22 Å), 9.8 La–Sb (3.46 Å) and 4.9 Pd–Sb (2.67 Å) bonds per nm², for the two new faces together.", "The slab's two sides differ, so its energy and stress are their means, and any pair of numbers is in the order of the terminations.", "The slab is bare and stoichiometric. A learned potential (PET-OMat) chose its cut and starting positions, from which r²SCAN relaxed it, with its middle held. A reconstruction may have been missed, and no other thickness was tried.", "The values leave out spin–orbit coupling."], "values": {"mean_surface_energy_J_per_m2": 1.32, "work_function_eV": [1.92, 2.76], "mean_tensile_surface_stress_averaged_over_directions_N_per_m": 0.3, "outer_atoms_move_out_from_slab_middle_A": [{"La": -0.39}, {"La": -0.52}]}, "structure": {"origin_choice": 2, "cell": {"a": 4.516, "c": 10.067}, "sites": [["La", "2c", 0.25, 0.25, 0.2718], ["Pd", "2a", 0.75, 0.25, 0], ["Pd", "2c", 0.25, 0.25, 0.5942], ["Sb", "2c", 0.25, 0.25, 0.8596], ["P", "2b", 0.75, 0.25, 0.5]], "relaxed_in": "r²SCAN", "starting_structure": "a calculated one from the Open Quantum Materials Database", "slab": {"atoms": 40, "thickness_A": 20.1, "surface_cell": {"a": 6.39, "b": 6.39, "gamma": 90.0}}}, "ground_state": {"method": "r²SCAN", "program": "dft", "energy_above_hull_meV_per_atom": 5, "magnetic_order": "none"}, "notes_on_the_results": {"notes": ["Another cut of this face gives 1.2 J/m², as the mean of its two sides.", "Another cut of this face gives 1.22 J/m², as the mean of its two sides.", "Another cut of this face gives 1.22 J/m²."]}, "run_times": {"this_property": ["The learned potential PET-OMat, first guess at the structure, which DFT may not use (10 atoms): 12 s on 4 vCPUs (Intel Xeon).", "The learned potential PET-OMat, screening and relaxations of candidate slabs, 4 runs (at most 112 atoms): from 48 s (1 face) to 6.8 min (13 faces) on 16 vCPUs (AMD EPYC), summing to 9.6 min.", "r²SCAN relaxation in a fixed cell, 6 runs (cell with vacuum): from 73 s (30 atoms, 32 k-points, 6 steps) to 2.8 min (40 atoms, 32 k-points, 5 steps) on 16 vCPUs (Intel Xeon), summing to 12 min.", "r²SCAN single point, 10 runs: from 13 s (20 atoms, 567 k-points) to 1.7 min (40 atoms, 81 k-points, cell with vacuum) on 16 vCPUs, summing to 8.3 min.", "Together these used 7.9 vCPU-hours.", "These runs were for 6 cuts of its faces together."]}}